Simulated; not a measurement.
{"formula": "BaY2NiO5", "space_group": "Immm", "property": "dielectric response", "method": {"name": "r²SCAN+U (U = 2.4 eV on Ni) finite displacements for the vibrations and the Born charges, by forces and Berry phases, and HSE06 perturbation theory for the electronic permittivity, at 0 K, in its magnetic order and averaged over that order's domains", "program": "dft", "known_error": "In our tests of this method on magnetic insulators in which HSE06 gave a value, most of them with a U, the electronic permittivity was typically 5% from the measured one (12 crystals, whose mean errors reached 10%), and the static one typically 7% (15, many measured at room temperature, whose mean errors reached 21%)."}, "notes": ["Perturbation theory here doesn't take r²SCAN with spin, so the electronic permittivity is HSE06's, on the same structure.", "The indices and the reflectance, at normal incidence, hold well below the gap and above the vibrations, and the polarisability is by Clausius and Mossotti's relation. A single permittivity is a mean over directions, and the single index and the reflectance follow from the mean electronic permittivity. The principal indices are listed lowest first, and the birefringence is their spread.", "Tensors have x along a and y in the plane of a and b, and a Born tensor is that of the atom at its site's listed position, with a row for each direction of the field. An element's sites are numbered in the structure's order.", "The listed frequencies are harmonic, at Γ and transverse, with each degenerate set given once. Stability away from Γ wasn't calculated.", "The remaining notes are on the crystal's structure and ground state.", "A real form can lie above another if it is made at high pressure or temperature. DFT can also misrank two forms, as r²SCAN puts rutile above anatase, and hcp Co above bcc.", "In our tests on oxides of divalent Mn or Ni, the gap in r²SCAN with a U was mostly too narrow, by up to 1.8 eV.", "r²SCAN+U can choose the wrong magnetic order, or give one to a crystal that really has none."], "caution": "The crystal's structure or ground state is in some doubt; see the notes after the results.", "values": {"static_permittivity": 21.9, "electronic_permittivity": 4.1, "ionic_permittivity": 17.8, "refractive_index": 2.03, "principal_refractive_indices": [2.011, 2.018, 2.047], "birefringence": 0.036, "reflectance_below_the_gap": 0.115, "electronic_polarisability_Å3_per_formula_unit": 15.0, "static_permittivity_tensor": [[28.9, 0, 0], [0, 20.0, 0], [0, 0, 17.0]], "electronic_permittivity_tensor": [[4.07, 0, 0], [0, 4.04, 0], [0, 0, 4.19]], "born_charges_e": [{"site": "Ba", "mean": 2.85, "tensor": [[2.79, 0, 0], [0, 3.21, 0], [0, 0, 2.55]]}, {"site": "Y", "mean": 3.68, "tensor": [[3.58, 0, 0], [0, 3.55, 0], [0, 0, 3.9]]}, {"site": "Ni", "mean": 1.86, "tensor": [[1.82, 0, 0], [0, 1.58, 0], [0, 0, 2.18]]}, {"site": "O1", "mean": -2.29, "tensor": [[-2.49, 0, 0], [0, -1.72, 0], [0, 0, -2.68]]}, {"site": "O2", "mean": -2.44, "tensor": [[-2.32, 0, 0], [0, -2.55, 0.41], [0, 0.45, -2.46]]}], "infrared_active_frequencies_cm-1": [50, 107, 111, 122, 181, 194, 216, 275, 305, 338, 382, 411, 567, 769], "permittivity_that_each_adds": [4.29, 0.6, 0.84, 1.87, 0.04, 2.46, 1.37, 2.05, 1.43, 1.73, 0.74, 0.31, 0.02, 0.08], "other_optical_frequencies_cm-1": [154, 172, 230, 240, 266, 316, 329, 426, 427, 531], "highest_polar_longitudinal_frequency_cm-1": 801}, "measured": ["Measured: highest zone-centre phonon 759 cm⁻¹ (295 K, infrared reflectivity)."], "structure": {"cell": {"a": 3.772, "b": 5.761, "c": 11.346}, "sites": [["Ba", "2a", 0, 0, 0], ["Y", "4j", 0.5, 0, 0.297], ["Ni", "2c", 0.5, 0.5, 0], ["O", "2d", 0.5, 0, 0.5], ["O", "8l", 0, 0.2404, 0.3508]], "relaxed_in": "r²SCAN+U (U = 2.4 eV on Ni)", "starting_structure": "a measured one from the Crystallography Open Database"}, "ground_state": {"method": "r²SCAN+U", "program": "dft", "energy_above_hull_meV_per_atom": 9, "magnetic_order": "antiferromagnetic"}, "notes_on_the_results": {"notes": ["Of the 17.8 that the ions add to the mean permittivity, 4.29 comes from the vibration at 50 cm⁻¹ (kinetic energy 69% Ba and 19% Y), 2.46 from that at 194 cm⁻¹ (40% Y, 36% Ni and 24% O) and 2.05 from that at 275 cm⁻¹ (68% O, 17% Y and 13% Ni). The polar vibrations' mean frequency, weighted by what each adds and taken over inverse squares, is 92 cm⁻¹.", "The lowest optical vibration's kinetic energy is 69% Ba and 19% Y, and the highest one's 82% O and 18% Ni.", "The structure's symmetry forbids piezoelectricity.", "For comparison, the crystal was relaxed again and calculated wholly in PBEsol, with a U of 6.2 eV on Ni. Its volume there is 2.0% smaller. That gives a mean electronic permittivity of 4.71 and a static one of 25.9, with the lowest vibration at 44 cm⁻¹. That relaxation, and any run in PBEsol with phonons or Berry phases, count in this record's times, but not in its values.", "The remaining notes are on the crystal's structure and ground state.", "The crystal lies 9 meV per atom above another structure of this formula, one built by analogy with a form of BaY₂CoO₅, in space group Pnma."]}, "run_times": {"this_property": ["r²SCAN+U finite-difference Γ-point phonons with their ground state (18 atoms, 72 k-points, spin-polarised): 18 min on 16 vCPUs (AMD EPYC).", "r²SCAN+U single point with Berry-phase polarisation, 17 runs (18 atoms, 100 k-points, spin-polarised): 52 s to 2.6 min each on 16 vCPUs (AMD EPYC), summing to 26 min.", "HSE06 single point (18 atoms, 3×3×3 k-mesh, spin-polarised): 26 s on 16 vCPUs (AMD EPYC).", "HSE06 DFPT permittivity and Born charges with their ground state (18 atoms, 3×3×3 k-mesh, spin-polarised): 10 min on 32 vCPUs (AMD EPYC).", "PBEsol+U single point (18 atoms, 36 k-points, spin-polarised): 15 s on 4 vCPUs (AMD EPYC).", "PBEsol+U single point (18 atoms, 200 k-points, spin-polarised): 16 s on 16 vCPUs (AMD EPYC).", "PBEsol+U relaxation (18 atoms, 36 k-points, spin-polarised, 6 steps): 9 s on 16 vCPUs (AMD EPYC).", "PBEsol+U single point with band energies, 2 runs (18 atoms, 200 k-points, spin-polarised): 32 s (bands at 93 k-points) and 37 s (bands at 29 k-points) on 16 vCPUs (AMD EPYC).", "PBEsol+U DFPT Γ-point phonons, permittivity and Born charges with their ground state (18 atoms, 72 k-points, 288-point k-mesh for the field's response in a reduced basis, spin-polarised): 20 min on 16 vCPUs (AMD EPYC).", "Together these used 23 vCPU-hours."]}}